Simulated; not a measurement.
{"film": "amorphous In–Ga–Zn oxide (In:Ga:Zn = 2:1:3)", "defect": "none", "method": "Plane-wave PAW DFT in VASP 6.6.1, with the potentials In_d, Ga_d_GW, Zn, O and H, at 450 eV, in a periodic amorphous cell of about 72 metal atoms, made self-consistent at the one k-point (¼, ¼, ¼). Each run begins with a rough one in PBEsol, which in a charged cell gives a BRMIX warning, as it starts from neutral atoms. Every run is a single point at a structure that r²SCAN relaxed in our DFT code, in a cell that a learned potential had quenched. r²SCAN and LAK are meta-GGAs, and HSE06 is a screened hybrid. A quadrupole coupling, as NMR sees it, is C_Q = eQV_zz/h, where V_zz is the largest principal value in size of the electric field gradient at the nucleus, with the atoms at rest and no spin. η is that tensor's asymmetry, from 0 to 1, and near 1 the sign of C_Q means little. Q is 2.85783 for ²H, −25.58 for ¹⁷O, 772 for ¹¹⁵In, 107 for ⁷¹Ga and 122 for ⁶⁷Zn, in mb (Pyykkö, Mol. Phys. 116, 1328, 2018), the last good to 8%. The cores are frozen, so their polarisation is left out. Semicore r²SCAN frees the s and p shells under the metals' d shells, with their _sv_GW potentials at 520 eV. In, Ga and Zn count as bonded to O within 2.65, 2.35 and 2.5 Å, and to H within 2.45, 2.2 and 2.25, and H to O within 1.3.", "film's_making": "The film is modelled by 7 cubic, periodic and stoichiometric cells of 162 atoms, with no surface and no hydrogen of their own. A learned potential cooled each from a melt, at 10 K/ps from 1,900 to 700 K, at no pressure. 3 more of this film's cells were dropped for beginning to crystallise. r²SCAN relaxed the cells to zero pressure, though a cube keeps a shear stress of about 1 GPa, and aged them: it put a vacancy (neutral, and +2) or a proton at each O, or a hydride beside each metal atom, relaxed, undid that and relaxed again, and kept any form that was over 0.04 eV lower with no O–O or metal–metal bond. A wider search can still find lower ones. A sputtered or ALD film isn't made so, and its structure may differ.", "known_errors": "Against PySCF's r²SCAN with all electrons in 11 small molecules, the gradients at In, Ga and Zn were on average 10 to 12% too small with the usual potentials, and 2 to 4% with semicore ones, which free the next s and p shells. With either they were about 4% too small at O, and 3% too large at H. In four cells of amorphous InGaZnO₄, semicore potentials raised In's by 10%, Ga's by 9% and Zn's by 4%. No value here is corrected for that. In five defects' cells with the usual potentials, a cutoff of 600 eV or four k-points moved an element's in r²SCAN by under 1% on average. No larger cell was tried, and no second code has repeated a film.", "lab_check": "Against seven measured couplings of Zn, Ga and O in crystalline oxides and hydroxides, r²SCAN's median miss was 20%, which misses our bar of 15%, LAK's 20% and HSE06's 18%. r²SCAN's were 20 to 26% too small at three Ga, 43% at the one Zn, and up to 17% too large at three O. With semicore potentials, which we tried afterwards, its median miss was 18%. We found none at In or H, or in a film.", "series": "Quadrupole couplings: perfect cells of amorphous In–Ga–Zn oxide (In:Ga:Zn = 2:1:3)", "cell": {"name": "cell 7", "atoms": "In24 Ga12 Zn36 O90", "side_Å": 12.76, "film's_density_g/cm³": 6.06}, "¹¹⁵In": {"columns": "the atom (and its neighbours), its shortest and longest bonds in Å, C_Q in MHz in r²SCAN, LAK, HSE06 and semicore r²SCAN, and η in r²SCAN", "rows": ["0 (5 O) 2.05 2.21 103 102 108 114 0.33", "1 (5 O) 2.09 2.19 147 147 156 158 0.66", "2 (5 O) 2.10 2.19 259 257 274 275 0.51", "3 (5 O) 2.10 2.28 178 176 185 210 0.28", "4 (5 O) 2.02 2.31 -302 -300 -323 -333 0.18", "5 (6 O) 2.09 2.34 -192 -189 -204 -207 0.90", "6 (6 O) 2.05 2.38 -133 -134 -144 -156 0.99", "7 (6 O) 2.10 2.44 186 185 195 194 0.61", "8 (5 O) 2.07 2.26 174 173 183 195 0.32", "9 (6 O) 2.05 2.22 -158 -158 -166 -161 0.56", "10 (6 O) 2.12 2.32 82 81 87 89 0.50", "11 (6 O) 2.09 2.35 170 168 177 174 0.37", "12 (6 O) 2.12 2.33 -193 -192 -204 -211 0.83", "13 (5 O) 2.05 2.18 159 157 167 167 0.15", "14 (6 O) 2.10 2.53 166 164 174 184 0.81", "15 (5 O) 2.08 2.21 217 214 226 243 0.09", "16 (5 O) 2.06 2.21 -201 -200 -210 224 0.98", "17 (5 O) 2.09 2.17 251 250 267 280 0.57", "18 (6 O) 2.05 2.48 -352 -351 -371 -368 0.36", "19 (5 O) 2.04 2.30 396 394 416 431 0.38", "20 (6 O) 2.07 2.34 208 206 220 222 0.97", "21 (6 O) 2.07 2.42 213 210 223 235 0.92", "22 (5 O) 2.09 2.24 286 283 300 316 0.32", "23 (5 O) 2.02 2.24 -238 -235 -254 -251 0.90"], "mean_size_of_C_Q_MHz": {"all": {"r²SCAN": 207, "LAK": 205, "HSE06": 218, "semicore r²SCAN": 225}, "the 13 with 5 O": {"r²SCAN": 224, "LAK": 222, "HSE06": 236, "semicore r²SCAN": 246}, "the 11 with 6 O": {"r²SCAN": 187, "LAK": 185, "HSE06": 197, "semicore r²SCAN": 200}}}, "⁷¹Ga": {"columns": "the atom (and its neighbours), its shortest and longest bonds in Å, C_Q in MHz in r²SCAN, LAK, HSE06 and semicore r²SCAN, and η in r²SCAN", "rows": ["24 (4 O) 1.82 1.88 -6.4 -6.4 -6.7 -6.9 0.53", "25 (4 O) 1.79 1.89 17.2 17.3 18.1 18.7 0.86", "26 (4 O) 1.81 1.97 22.6 22.9 23.7 24.4 0.91", "27 (4 O) 1.80 1.88 -13.3 -13.3 -14.1 -14.6 0.26", "28 (4 O) 1.82 1.90 -14.4 -14.4 -15.0 -16.1 0.22", "29 (4 O) 1.82 1.92 21.0 21.1 21.8 22.9 0.61", "30 (4 O) 1.81 1.88 -15.5 -15.5 -16.3 -16.4 0.76", "31 (4 O) 1.82 1.90 19.5 19.7 20.4 21.3 0.38", "32 (4 O) 1.84 1.91 14.1 14.3 14.7 14.9 0.39", "33 (4 O) 1.78 1.92 18.6 18.6 19.5 20.2 0.79", "34 (4 O) 1.81 1.86 9.6 9.8 10.1 10.2 0.78", "35 (5 O) 1.90 2.14 19.6 19.7 20.3 22.1 0.61"], "mean_size_of_C_Q_MHz": {"all": {"r²SCAN": 16.0, "LAK": 16.1, "HSE06": 16.7, "semicore r²SCAN": 17.4}, "the 11 with 4 O": {"r²SCAN": 15.7, "LAK": 15.7, "HSE06": 16.4, "semicore r²SCAN": 17.0}}}, "⁶⁷Zn": {"columns": "the atom (and its neighbours), its shortest and longest bonds in Å, C_Q in MHz in r²SCAN, LAK, HSE06 and semicore r²SCAN, and η in r²SCAN", "rows": ["36 (4 O) 1.85 2.35 49.2 49.9 50.2 50.8 0.78", "37 (4 O) 1.90 2.05 -18.7 -19.0 -19.6 -19.8 0.55", "38 (4 O) 1.93 2.08 25.0 25.5 25.5 26.6 0.43", "39 (4 O) 1.94 2.02 -16.2 -16.4 -16.8 -16.4 0.86", "40 (5 O) 1.97 2.33 6.2 6.4 6.3 6.2 0.81", "41 (4 O) 1.87 2.01 15.0 15.2 15.4 16.1 0.94", "42 (4 O) 1.87 2.04 20.5 20.7 20.8 20.9 0.70", "43 (4 O) 1.91 2.24 32.8 33.5 33.6 33.9 0.44", "44 (4 O) 1.92 2.06 24.2 24.6 24.6 25.3 0.45", "45 (4 O) 1.92 2.00 -12.6 -12.8 -13.0 -13.8 0.84", "46 (4 O) 1.95 2.04 -12.5 -12.7 -13.0 -13.0 0.66", "47 (4 O) 1.92 2.10 29.0 29.6 29.4 29.8 0.57", "48 (4 O) 1.88 2.09 -23.5 -23.8 -24.5 -23.9 0.90", "49 (4 O) 1.91 2.16 -13.6 -13.7 -14.3 -13.9 0.92", "50 (4 O) 1.87 2.04 -26.9 -27.0 -28.6 -27.9 0.67", "51 (4 O) 1.92 2.09 38.0 38.8 38.3 39.4 0.40", "52 (5 O) 2.00 2.14 7.7 7.8 7.8 7.4 0.41", "53 (4 O) 1.83 2.25 -32.6 -32.9 -34.1 -34.0 0.53", "54 (5 O) 1.95 2.43 -29.5 -30.0 -31.0 -30.9 0.30", "55 (4 O) 1.89 2.09 21.7 22.1 22.4 22.6 0.90", "56 (4 O) 1.98 2.09 -17.6 -18.0 -18.3 -19.4 0.74", "57 (4 O) 1.89 2.15 -25.5 -25.7 -26.5 -25.6 0.62", "58 (4 O) 1.92 2.03 24.1 24.4 24.6 25.2 0.72", "59 (4 O) 1.93 2.01 -16.9 -17.1 -17.7 -17.8 0.55", "60 (4 O) 1.89 2.02 13.7 13.9 14.0 14.5 0.81", "61 (4 O) 1.99 2.02 18.8 19.2 19.0 19.7 0.39", "62 (4 O) 1.90 1.98 11.7 11.9 12.0 10.8 0.66", "63 (5 O) 2.00 2.37 -16.1 -16.4 -16.7 -16.8 0.46", "64 (4 O) 1.94 2.17 30.5 31.1 31.2 32.1 0.75", "65 (4 O) 1.97 2.07 -17.2 -17.5 -17.7 -17.8 0.82", "66 (4 O) 1.90 1.99 18.4 18.6 18.4 19.8 0.89", "67 (4 O) 1.94 2.00 -11.9 -12.2 -12.5 -12.9 0.79", "68 (4 O) 1.92 2.04 19.5 19.8 20.0 20.0 0.53", "69 (3 O) 1.89 1.93 51.9 53.0 52.5 53.5 0.06", "70 (5 O) 1.91 2.39 -19.6 -19.8 -20.4 -20.0 0.70", "71 (4 O) 1.96 2.01 24.0 24.5 24.3 25.2 0.28"], "mean_size_of_C_Q_MHz": {"all": {"r²SCAN": 22.0, "LAK": 22.4, "HSE06": 22.6, "semicore r²SCAN": 22.9}, "the 30 with 4 O": {"r²SCAN": 22.1, "LAK": 22.4, "HSE06": 22.7, "semicore r²SCAN": 23.0}, "the 5 with 5 O": {"r²SCAN": 15.8, "LAK": 16.1, "HSE06": 16.5, "semicore r²SCAN": 16.3}}}, "¹⁷O": {"columns": "the atom (and its neighbours), its shortest and longest bonds in Å, C_Q in MHz in r²SCAN, LAK, HSE06 and semicore r²SCAN, and η in r²SCAN", "rows": ["72 (InGaZn) 1.84 2.18 -4.21 -4.00 -4.40 -4.22 0.42", "73 (InZn2) 1.87 2.05 5.56 5.21 5.77 5.57 0.46", "74 (InGaZn) 1.83 2.17 3.34 3.09 3.47 3.34 0.45", "75 (Zn4) 1.95 2.05 2.05 2.06 2.04 2.04 0.86", "76 (In2Zn) 1.96 2.15 3.61 3.27 3.86 3.60 0.59", "77 (InZn2) 1.83 2.08 4.29 3.85 4.53 4.29 0.12", "78 (In2Zn2) 1.96 2.31 1.46 1.43 1.43 1.44 0.35", "79 (InZn3) 1.93 2.20 -1.68 -1.60 -1.75 -1.67 0.62", "80 (GaZn2) 1.78 1.97 5.20 4.93 5.33 5.20 0.65", "81 (In3Ga) 1.92 2.31 2.40 2.29 2.50 2.38 0.70", "82 (In2Zn2) 2.00 2.16 2.94 2.82 3.09 2.93 0.22", "83 (In2Zn2) 2.01 2.13 0.90 0.88 -1.05 -0.90 0.98", "84 (InGaZn) 1.85 2.14 4.24 3.94 4.42 4.24 0.29", "85 (In2Zn2) 1.93 2.19 2.32 2.15 2.50 2.31 0.91", "86 (In2Zn2) 2.06 2.17 3.37 3.08 3.61 3.36 0.20", "87 (In3Ga) 1.91 2.34 1.79 1.67 1.93 1.79 0.70", "88 (InGaZn2) 1.84 2.15 -2.35 -2.31 -2.42 -2.36 0.88", "89 (Zn3) 1.89 1.91 4.46 4.20 4.60 4.45 0.54", "90 (Ga2Zn2) 1.90 2.03 -1.09 -1.08 -1.13 -1.10 0.83", "91 (In2GaZn) 1.89 2.30 1.20 -1.17 1.28 1.21 0.96", "92 (In4Zn) 2.10 2.53 -0.80 -0.69 -0.91 -0.82 0.44", "93 (In2Ga) 1.83 2.09 3.95 3.66 4.16 3.94 0.46", "94 (InZn3) 1.92 2.37 3.74 3.51 3.88 3.72 0.37", "95 (In2Zn2) 2.00 2.14 2.92 -2.79 3.08 2.90 0.97", "96 (In4) 2.12 2.26 2.01 1.85 2.10 2.00 0.44", "97 (In3) 2.05 2.14 3.49 3.24 3.63 3.49 0.57", "98 (InGaZn) 1.85 2.13 5.33 4.99 5.57 5.34 0.28", "99 (In2Zn2) 1.97 2.15 2.03 1.93 2.14 2.02 0.62", "100 (Zn4) 1.93 2.04 -2.52 -2.43 -2.58 -2.50 0.41", "101 (In2Zn) 1.92 2.04 5.27 4.90 5.52 5.27 0.68", "102 (InZn3) 1.90 2.19 -2.48 -2.40 -2.55 -2.47 0.22", "103 (InGaZn3) 1.88 2.38 -1.07 -0.95 -1.16 -1.08 0.20", "104 (InGaZn2) 1.89 2.31 -2.02 -2.01 -2.06 -2.04 0.64", "105 (GaZn2) 1.80 1.92 5.18 4.84 5.37 5.19 0.29", "106 (In3Zn) 2.10 2.43 3.27 3.09 3.45 3.25 0.93", "107 (InGaZn2) 1.87 2.34 -1.40 -1.27 -1.50 -1.39 0.52", "108 (InZn3) 1.95 2.24 -2.00 -1.90 -2.08 -1.98 0.73", "109 (In2GaZn) 1.83 2.42 -2.58 -2.45 -2.67 -2.57 0.30", "110 (InGaZn2) 1.85 2.30 1.83 1.75 1.91 1.84 0.56", "111 (InGaZn) 1.84 2.12 4.85 4.43 5.10 4.84 0.63", "112 (InGaZn2) 1.81 2.31 3.30 3.10 3.41 3.29 0.32", "113 (In2Zn2) 2.00 2.19 -3.07 -2.87 -3.23 -3.06 0.85", "114 (GaZn2) 1.81 1.98 3.24 3.00 3.38 3.24 0.39", "115 (In2Zn) 2.06 2.17 -2.15 -1.99 -2.32 -2.15 0.13", "116 (In2Ga) 1.86 2.18 4.03 3.70 4.27 4.03 0.44", "117 (InGaZn2) 1.86 2.18 2.72 2.61 2.83 2.72 0.36", "118 (In2Zn2) 1.98 2.35 2.22 2.11 2.34 2.22 0.65", "119 (In2Zn) 1.88 2.09 4.35 4.00 4.59 4.34 0.61", "120 (Ga2Zn) 1.82 2.09 5.49 5.11 5.69 5.50 0.73", "121 (InGaZn) 1.82 2.09 4.83 4.47 5.06 4.83 0.33", "122 (In3Zn) 2.04 2.26 3.50 3.23 3.75 3.50 0.76", "123 (InZn3) 1.95 2.25 2.07 1.97 2.13 2.06 0.81", "124 (GaZn2) 1.84 1.96 4.47 4.20 4.61 4.47 0.64", "125 (In2GaZn) 1.84 2.30 2.10 1.92 2.27 2.10 0.88", "126 (Zn4) 1.92 1.98 -1.61 -1.58 -1.64 -1.60 0.91", "127 (In3) 2.05 2.10 5.54 5.13 5.82 5.52 0.23", "128 (InGaZn) 1.89 2.12 5.87 5.36 6.15 5.88 0.61", "129 (Ga2Zn) 1.86 1.95 3.66 3.43 3.79 3.66 0.66", "130 (InGaZn) 1.82 2.10 4.97 4.62 5.21 4.97 0.72", "131 (GaZn2) 1.79 1.96 4.68 4.47 4.81 4.67 0.61", "132 (In2GaZn) 1.84 2.39 -3.83 -3.68 -3.98 -3.82 0.75", "133 (In3Zn) 2.02 2.23 2.13 2.00 2.24 2.12 0.78", "134 (InGaZn) 1.81 2.07 -3.93 -3.72 -4.14 -3.93 0.41", "135 (In2Ga) 1.92 2.11 6.05 5.59 6.33 6.05 0.36", "136 (GaZn2) 1.82 1.92 -3.15 -2.98 -3.29 -3.16 0.76", "137 (Zn4) 1.90 1.99 1.65 1.66 1.71 1.63 0.45", "138 (In2GaZn) 1.83 2.35 -2.85 -2.72 -2.93 -2.86 0.60", "139 (In2GaZn) 1.88 2.40 3.48 3.33 3.65 3.48 0.92", "140 (In3Zn) 2.04 2.32 3.63 3.42 3.80 3.62 0.62", "141 (In2Zn2) 1.97 2.19 -2.65 -2.49 -2.77 -2.63 0.66", "142 (InZn3) 1.97 2.10 -2.92 -2.83 -3.06 -2.90 0.86", "143 (Zn4) 1.94 2.17 3.46 3.27 3.59 3.44 0.44", "144 (In2Zn2) 1.98 2.25 2.38 2.18 2.55 2.38 0.88", "145 (In2Zn2) 1.99 2.24 -2.63 -2.49 -2.81 -2.63 0.40", "146 (In2Zn) 1.89 2.10 4.52 4.04 4.84 4.52 0.36", "147 (In2GaZn) 1.92 2.33 3.17 2.99 3.36 3.16 0.77", "148 (In4) 2.11 2.22 2.20 1.99 2.40 2.19 0.72", "149 (In3Zn) 1.94 2.44 4.22 3.88 4.45 4.24 0.41", "150 (In3Zn) 2.00 2.28 -1.86 -1.77 -1.90 -1.84 0.84", "151 (GaZn3) 1.95 2.09 3.28 3.20 3.34 3.28 0.39", "152 (InZn3) 1.94 2.21 -2.07 -2.08 -2.03 -2.04 0.63", "153 (Ga2Zn2) 1.84 2.14 -2.73 -2.74 -2.74 -2.74 0.93", "154 (InGaZn) 1.82 2.12 5.42 5.13 5.63 5.43 0.69", "155 (InZn2) 1.91 2.11 4.67 4.25 4.94 4.67 0.60", "156 (In2GaZn) 1.88 2.38 2.28 2.18 2.41 2.29 0.22", "157 (InGaZn) 1.85 2.10 4.12 3.81 4.34 4.13 0.03", "158 (InGa2Zn) 1.90 2.32 -1.56 -1.51 -1.53 -1.56 0.88", "159 (InZn3) 1.93 2.19 -1.99 -1.93 -1.99 -1.98 0.20", "160 (InGaZn) 1.81 2.12 5.52 5.13 5.74 5.52 0.34", "161 (In2Zn2) 1.98 2.22 -2.86 -2.75 -2.95 -2.84 0.20"], "mean_size_of_C_Q_MHz": {"all": {"r²SCAN": 3.2, "LAK": 3.01, "HSE06": 3.35, "semicore r²SCAN": 3.2}, "the 34 with 3 metals": {"r²SCAN": 4.52, "LAK": 4.2, "HSE06": 4.73, "semicore r²SCAN": 4.52}, "the 54 with 4 metals": {"r²SCAN": 2.46, "LAK": 2.34, "HSE06": 2.56, "semicore r²SCAN": 2.45}}}, "run_times": ["r²SCAN ground state, with core levels and field gradients, in VASP (162 atoms): 465 s on 16 vCPUs (Intel Xeon).", "LAK ground state, with core levels and field gradients, in VASP (162 atoms): 786 s on 16 vCPUs (Intel Xeon).", "HSE06 ground state, with core levels and field gradients, in VASP (162 atoms): 2,618 s on 16 vCPUs (Intel Xeon).", "semicore r²SCAN ground state, with core levels and field gradients, in VASP (162 atoms): 4,804 s on 16 vCPUs (Intel Xeon)."]}